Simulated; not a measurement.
{"formula": "Ca2PtGe3", "space_group": "P6/mmm", "property": "core-level shift in X-ray photoemission", "of": {"line": "Pt 4f", "reference": "platinum, in space group 225"}, "method": {"name": "r²SCAN without spin–orbit coupling, with a core electron lifted to the Fermi level on one atom in a supercell of 108 atoms, and the valence electrons relaxed (ΔSCF). Our own script subtracts the reference crystal's result", "program": "VASP 6.6.1", "known_error": "In our tests on 43 lines of metals it missed the measured shifts by 0.3 eV on average, and Pd's and Pt's in intermetallics were about 0.6 too high."}, "notes": ["A positive shift is a higher binding energy than the reference's. The initial-state part is from the level's depth in the ground state, and the screening part is positive where the hole is screened less well than in the reference. Satellites, vibrations and surfaces are left out.", "The level's depth is from the crystal's own cell, and the screening part from two runs of the supercell with the same settings, with the hole and without. There the hole's atom is a species of its own, and the others may have softer PAW files.", "The reference was calculated at its measured structure."], "values": {"binding_energy_from_the_fermi_level_eV": 71.74, "binding_energy_shift_eV": 0.67, "initial_state_part_eV": -0.18, "screening_part_eV": 0.85, "counted_from": "the Fermi level", "reference_counted_from": "the Fermi level"}, "structure": {"cell": {"a": 8.456, "c": 4.23}, "sites": [["Ca", "1a", 0, 0, 0], ["Ca", "3f", 0.5, 0, 0], ["Pt", "2d", "1/3", "2/3", 0.5], ["Ge", "6m", 0.1672, 0.3344, 0.5]], "relaxed_in": "r²SCAN", "starting_structure": "a calculated one from the Open Quantum Materials Database"}, "ground_state": {"method": "r²SCAN", "program": "our DFT code", "energy_above_hull_meV_per_atom": 0, "magnetic_order": "none"}, "run_times": {"this_property": ["VASP, r²SCAN ground state with its core levels, 2 runs: 17 s (1 atom, 24×24×24 k-mesh) and 4.7 min (12 atoms, 432 k-points) on 16 vCPUs (AMD EPYC).", "VASP, r²SCAN ΔSCF core-level binding energy from a ground state and a core-hole run, 2 runs: 4.8 min (27 atoms, 4×4×4 k-mesh) and 28 min (108 atoms, 3×3×3 k-mesh) on 16 vCPUs.", "Together these used 10 vCPU-hours.", "Its runs, timed or not, include those on its reference."]}}